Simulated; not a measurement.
{"formula": "LaCo9Si4", "space_group": "I4/mcm", "property": "orbital make-up of the electronic states", "method": {"name": "r²SCAN, with Löwdin's projections of the states", "program": "our DFT code", "known_error": "In our tests on 61 crystals, our DFT code and VASP agreed within 0.05 eV on a centre and 1 point on a share nine times in ten, but another choice of orbitals often changes a share by 10 to 60% of itself, and typically moves a centre by 0.1 eV, or by 0.3 for an early metal's d and 0.7 for a metal's p."}, "notes": ["Our DFT code projects the states on free atoms' orbitals, made orthogonal by Löwdin's method, and our own script averages over energy, so counts and shares are approximate.", "A shell's centre is the mean energy of the middle 80% of its filled states, over all its element's atoms, and its marks are the means around their 10% and 90% points. Its count includes its share of the bonds, so a formally empty shell has one too.", "Energies are from the Fermi level, and states are counted down to −12 eV, or −17 for La 5d and Si 3p. A shell may have gaps between its marks, so its centre is a mean and needn't be a level. Weight in a distant band can pull a mark far out, and the centre too.", "Densities of states are of both spins, and are converged to about 5%, except beside narrow peaks and in dips. Those at the Fermi level are averaged over about 0.1 eV, so beside a steep edge they take in its tail.", "The rest of the states lies in shells that aren't named, such as most elements' outer s, or in no orbital, as between the atoms. Most metals' empty p shells aren't projected on, so their neighbours' counts and shares take in part of that weight.", "The d shell of La is wide enough to take in part of the neighbours' states, so its weight in the filled states and at the Fermi level can be too high.", "The f shell of La is empty in the free atom, so its count is mixed in from other states, and its weight in the filled states and at the Fermi level depends much on the projection.", "The remaining notes are on the crystal's structure and ground state.", "r²SCAN can give a metal moments that are too large, or that the real one lacks, and can choose the wrong order."], "values": {"filled_shells": {"La 5d": {"electrons_per_atom": 2.4, "centre_eV": -3.12, "lower_mark_eV": -7.8, "upper_mark_eV": -0.6}, "La 4f": {"electrons_per_atom": 0.2, "centre_eV": -1.95, "lower_mark_eV": -5.0, "upper_mark_eV": -0.4}, "Co 3d": {"electrons_per_atom": 7.9, "centre_eV": -2.36, "lower_mark_eV": -4.6, "upper_mark_eV": -0.6}, "Si 3p": {"electrons_per_atom": 3.1, "centre_eV": -4.3, "lower_mark_eV": -7.3, "upper_mark_eV": -1.4}}, "states_at_the_fermi_level_per_eV_per_atom": 0.39, "mean_states_per_eV_per_atom_in_ranges_from_the_fermi_level": {"−1.5 to 0 eV": 1.14, "−0.3 to 0 eV": 0.74, "0 to 0.3 eV": 0.44, "0 to 1.5 eV": 0.69}, "shares_at_the_fermi_level_percent": {"Co 3d": 65, "Si 3p": 17, "La 5d": 6, "La 4f": 1, "the rest": 12}, "states_at_the_fermi_level_per_eV_per_atom_of_its_element": {"La 5d": 0.36, "La 4f": 0.034, "Co 3d": 0.4, "Si 3p": 0.23}}, "structure": {"cell": {"a": 7.725, "c": 11.616}, "sites": [["La", "4a", 0, 0, 0.25], ["Co", "4d", 0, 0.5, 0], ["Co", "16k", 0.0676, 0.1972, 0], ["Co", "16l", 0.1272, 0.6272, 0.3201], ["Si", "16l", 0.1674, 0.6674, 0.1236]], "relaxed_in": "r²SCAN", "starting_structure": "a calculated one from the Materials Project"}, "ground_state": {"method": "r²SCAN", "program": "our DFT code", "energy_above_hull_meV_per_atom": 0, "magnetic_order": "ferromagnetic"}, "notes_on_the_results": {"notes": ["Within 1.5 eV of the Fermi level the density of states, per eV and atom and averaged over about 0.1 eV, is highest (1.55) at −1.25 eV. Within 1.5 eV of the Fermi level it is lowest (0.33) at +0.10 eV."]}, "run_times": {"this_property": ["Our DFT code, r²SCAN single point with density of states (28 atoms, 6×6×6 k-mesh, 12×12×12 k-mesh for the density of states, spin-polarised): 8.1 min on 16 vCPUs (AMD EPYC)."]}}